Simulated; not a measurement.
{"formula": "GaAlF6", "space_group": "R-3", "property": "point defect", "of": {"defect": "Si on Ga's site"}, "method": {"name": "HSE06 supercell at one k-point, with the atoms held where r²SCAN left them after a search in PBEsol, and corrected for its size", "program": "VASP 6.6.1, with our DFT code for the band gap and the permittivities, and pydefect 0.10.1 for the correction"}, "notes": ["Charges from +1 to −1 were calculated, in a supercell of 64 atoms whose images lie 9.8 Å apart. There, at one mean-value k-point, away from Γ, VASP relaxed ten defect structures with PBEsol, and then, with r²SCAN, the best at each charge that the defect held. A relaxation stops, often at its first step in the second functional, once it is predicted to gain under 4 meV more in the first or 8 meV in the second, and that gain is counted. One that runs out of steps may have up to 50 meV left. The size correction (after Kumagai and Oba) uses a static permittivity of 5.2 to 5.7 by axis.", "Only the nearest neighbours are listed, so longer bonds may be left out.", "The remaining notes are on the crystal's structure and ground state.", "The gap of a halide in r²SCAN is typically 25 to 35% too narrow, by our tests."], "caution": "Some of these results are doubtful; see the notes after them.", "structure": {"cell": {"a": 4.903, "c": 12.792}, "sites": [["Ga", "3a", 0, 0, 0], ["Al", "3b", 0, 0, 0.5], ["F", "18f", 0.0082, 0.3986, 0.2481]], "relaxed_in": "r²SCAN", "starting_structure": "a calculated one from the Alexandria database"}, "values": {"host_band_gap_eV": 8.92, "stable_charges": [1, 0], "further_charges_may_be_stable": true, "transition_levels": [{"charges": "+1/0", "above_valence_band_eV": null, "below_conduction_band_eV": null}]}, "ground_state": {"method": "r²SCAN", "program": "our DFT code", "energy_above_hull_meV_per_atom": 4, "magnetic_order": "none"}, "notes_on_the_results": {"notes": ["VASP then ran HSE06 on two of the defect's structures and on the perfect cell, with the atoms held. Those are the states that were stable in r²SCAN or might become so, and the hybrid hasn't tested any other charge. The valence-band top is the perfect cell's highest level, moved by r²SCAN's step from its k-point to the true top, and the gap of 8.9 eV is HSE06's by our DFT code.", "As the Fermi level rises through the gap, the defect's charge goes from +1 to 0. (+1/0) isn't settled: at a charge of 0, the study in r²SCAN, with self-interaction taken out, traps its electron, and the hybrid binds it less than that study does, and by under 0.6 eV if at all, on a structure from that study. It isn't known whether the defect can turn negative.", "Counting from the valence-band top, the study from r²SCAN's energies, in the same gap, has (+1/0) at 7.27 eV. That study's energy at a charge of 0 isn't plain r²SCAN's, whose self-interaction tends to spread a carrier. The trapped electron's energy is taken from its orbital, as calculated in the same structure without that carrier.", "At a charge of +1, it has 6 F at 1.71 Å, where Ga had 6 F at 1.89 Å.", "With self-interaction taken out, the study in r²SCAN traps an electron 1.65 eV from the conduction-band bottom, at a charge of 0. Methods can differ by half an eV or more on such a carrier, even on one structure.", "These further numbers aren't settled. A state at a charge of 0 isn't counted, since a carrier is bound less than in r²SCAN with its self-interaction taken out. If it is counted, then by HSE06's own states, at +1 and 0, (+1/0) lies 0.34 eV below the conduction-band bottom.", "No starting structure put a second electron into the first one's distortion, so a state with two may lie lower than any here, which would deepen its level or add one.", "HSE06 often makes so wide a gap too narrow, by a few tenths of an eV or, in the widest, by over 2 eV, so levels may lie further from one edge or both than is given, and one just inside the true gap may be missed."], "on_the_method": {"known_error": "Twenty donors' levels were 0.13 eV from measured ones on average, but the eight deeper than 0.1 eV were 0.3 off and the worst 1.2."}}, "run_times": {"this_property": ["Our DFT code, r²SCAN single point (8 atoms, 100 k-points): 5 s on 4 vCPUs (AMD EPYC).", "Our DFT code, HSE06 single point with band energies (8 atoms, 4×4×4 k-mesh, bands at 1 k-point): 15 s on 16 vCPUs (AMD EPYC).", "Our DFT code, r²SCAN single point with band energies (8 atoms, 6×6×6 k-mesh, bands at 4 k-points): 6 s on 4 vCPUs (AMD EPYC).", "Our DFT code, r²SCAN DFPT Γ-point phonons, permittivity and Born charges with their ground state (8 atoms, 100 k-points, further k-points of its own for the field's response): 11 s on 16 vCPUs (AMD EPYC).", "pydefect, finite-size charge corrections, 17 runs: 2 to 3 s each on 4 vCPUs, summing to 35 s.", "Its runs, timed or not, include those on the perfect crystal, and the semilocal search for the defect's structures."]}}